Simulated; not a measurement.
{"material": "HfNi₂Si₂ on H-terminated diamond(001)", "family": "contacts to diamond", "design": {"semiconductor": "diamond", "face": "(001)", "contact": "HfNi2Si2", "termination": "H"}, "name": "HfNi₂Si₂ on H-terminated diamond(001)", "semiconductor": "diamond", "semiconductor_face": "(001)", "contact": "HfNi2Si2", "contact_structure": "relaxed from COD 1539240", "contact_space_group": "I4/mmm", "spin": "none, so any magnetic order is left out", "terminating_element": "H", "segregated_element": null, "method": "Periodic cells of alternating semiconductor and contact, each with two interfaces and its own orientation of the contact, which takes the strain. The learned potential PET-MAD chose each cell's endings and arrangement. Our DFT code then relaxed all but the semiconductor's middle in r²SCAN (PAW, 480 eV). A barrier joins r²SCAN's Fermi level to the bulk's HSE06 band edges through the electrostatic potential in that middle, with spin–orbit coupling in the valence edge. It and the interface energy are means of the cell's two interfaces. The interface energy is against the bulk semiconductor and the strained contact, whose strain energy is the learned potential's, at the chemical potentials given, which are in the middle of any range that is left free, and against the pure element for any added atoms. That with no reservoir has each cell at the potentials that favour it least, of those that the two crystals allow. A relaxation has settled once its forces are under 0.12 eV/Å and the next step promises under 0.03 eV, or once they are under 0.35 eV/Å and two steps have gained under 0.03 eV.", "check_against_measurements": {"summary": "This method failed its comparison with measurements on such contacts. Against published hole barriers of 38 contacts on bare or terminated diamond, it was 0.62 eV off (root mean square), and 0.31 eV too high on average. The difference between two contacts or terminations was 0.66 eV off, which ties with the 0.67 eV of predicting none. Compounds and interface energies are unchecked. That comparison came before terminated faces were made to keep their order, and a rerun of most of those cases was no better. The calculated gap is 5.30 eV, against a measured 5.47 (as quoted by Baumann and Nemanich, Journal of Applied Physics 83, 2072, 1998). So these values are this method's, and aren't known to be a real contact's.", "properties": {}}, "notes": ["every interface is clean and at 0 K; the search lets the outer 3 to 4 Å of each crystal mix, which for a reactive metal can take up most or all of the contact, as that may be only 11 Å thick", "the search is short and can miss the lowest arrangement, and the barriers have no image lowering or band bending", "the k-mesh is shifted to leave out the zone's centre, so states at a band's very edge aren't sampled; a negative barrier means that the Fermi level lies in the band, and its size is rough", "VASP supplied the band edges' small steps from the k-mesh to the true extrema, and the spin–orbit shift", "each face has one terminating atom for each of its outer atoms, and the search favoured arrangements that keep that layer on it under the contact"], "caution": "Some of these results are doubtful; see the notes after them.", "electron_barrier_eV": 4.93, "hole_barrier_eV": 0.37, "hse06_band_gap_eV": 5.3, "interface_energy_J_per_m2": 2.16, "interface_energy_with_no_reservoir_J_per_m2": 2.88, "values_are": "means over the cells", "cells_without_a_result": 0, "barrier_standard_error_eV": 0.08, "barrier_standard_error_is": "from the 0.14 eV by which such a contact's cells usually scatter", "chemical_potentials_against_the_elements_eV": {"C": 0.0, "Hf": -1.29, "Ni": -0.65, "Si": -0.65}, "cells": [{"contact_face": "(110)", "contact_strains_percent": [4.6, -4.4], "area_angstrom2": 25.4, "formula": "C88H8Hf6Ni10Si12", "electron_barrier_eV": 4.89, "hole_barrier_eV": 0.41, "interface_energy_J_per_m2": 2.1, "k_mesh": [6, 6, 1], "largest_force_eV_per_angstrom": 0.135, "relaxation_settled": true, "thickest_mixed_layer_angstrom": 0.0, "contact_atoms": 28, "contact_atoms_over_3.6_angstrom_from_the_semiconductors": 28, "structure_from_the_learned_potential": {"lattice_angstrom": [[-5.035, 0.0, 0.0], [-2.518, -5.035, 0.0], [1.305, 0.072, 39.799]], "species": ["Si", "Si", "Hf", "Ni", "Ni", "Hf", "Si", "Si", "H", "H", "H", "H", "C", "C", "C", "C", "C", "C", "C", "C", "C", "C", "C", "C", "C", "C", "C", "C", "C", "C", "C", "C", "C", "C", "C", "C", "C", "C", "C", "C", "C", "C", "C", "C", "C", "C", "C", "C", "C", "C", "C", "C", "C", "C", "C", "C", "C", "C", "C", "C", "C", "C", "C", "C", "C", "C", "C", "C", "C", "C", "C", "C", "C", "C", "C", "C", "C", "C", "C", "C", "C", "C", "C", "C", "C", "C", "C", "C", "C", "C", "C", "C", "C", "C", "C", "C", "C", "C", "C", "C", "H", "H", "H", "H", "Si", "Si", "Hf", "Ni", "Ni", "Hf", "Si", "Si", "Ni", "Ni", "Si", "Si", "Hf", "Ni", "Ni", "Si", "Si", "Hf", "Ni", "Ni"], "cartesian_positions_angstrom": [[-3.801, -2.485, -16.415], [-3.801, -0.104, -16.414], [-1.284, -1.296, -16.466], [-2.537, -3.81, -15.005], [-5.056, -3.812, -15.004], [-3.797, -1.297, -14.009], [-1.277, -0.146, -13.738], [-6.314, -2.442, -13.726], [-2.522, -3.812, -10.726], [-5.03, -3.815, -10.727], [-2.506, -1.246, -10.717], [-5.048, -1.247, -10.715], [-5.036, -4.235, -9.718], [-2.518, -4.234, -9.718], [-2.519, -0.814, -9.713], [-5.037, -0.813, -9.712], [-3.776, -3.878, -8.905], [-6.296, -3.881, -8.904], [-3.778, -1.167, -8.9], [-1.262, -1.171, -8.9], [-1.26, -2.53, -8.091], [-3.777, -2.523, -8.092], [-6.292, -5.039, -7.912], [-3.775, -5.039, -7.913], [-2.519, -2.522, -7.169], [-5.036, -2.524, -7.169], [-5.036, -5.039, -7.063], [-7.549, -5.039, -7.063], [-2.517, -1.277, -6.227], [-5.038, -3.764, -6.223], [-5.035, -1.279, -6.225], [-2.519, -3.765, -6.225], [-3.776, -1.276, -5.336], [-6.295, -3.765, -5.334], [-1.26, -1.276, -5.338], [-3.777, -3.764, -5.336], [-6.296, -5.039, -4.451], [-3.775, -5.039, -4.453], [-3.778, -2.522, -4.44], [-1.258, -2.518, -4.441], [-2.518, -5.036, -3.561], [-5.036, -5.036, -3.561], [-5.036, -2.518, -3.561], [-2.518, -2.518, -3.561], [-2.518, -3.777, -2.67], [-5.036, -3.777, -2.67], [-5.036, -1.259, -2.67], [-2.518, -1.259, -2.67], [-3.777, -1.259, -1.78], [-1.259, -1.259, -1.78], [-3.777, -3.777, -1.78], [-6.294, -3.777, -1.78], [-6.294, -5.036, -0.89], [-3.777, -5.036, -0.89], [-3.777, -2.518, -0.89], [-1.259, -2.518, -0.89], [-2.518, -2.518, 0.0], [-5.036, -2.518, 0.0], [-2.518, -5.036, 0.0], [-2.518, 0.0, 0.0], [-2.518, -1.259, 0.89], [-5.036, -1.259, 0.89], [-2.518, -3.777, 0.89], [-5.036, -3.777, 0.89], [-6.294, -3.777, 1.78], [-3.777, -3.777, 1.78], [-3.777, -1.259, 1.78], [-1.259, -1.259, 1.78], [-1.259, -2.518, 2.67], [-3.777, -2.518, 2.67], [-3.777, 0.0, 2.67], [-1.259, 0.0, 2.67], [-5.036, -5.036, 3.561], [-2.518, -5.036, 3.561], [-2.518, -2.518, 3.561], [-5.036, -2.518, 3.561], [-2.522, -3.792, 4.452], [-5.038, -3.79, 4.451], [-2.52, -1.246, 4.448], [-5.033, -1.244, 4.448], [-3.781, -3.79, 5.339], [-6.298, -3.791, 5.339], [-1.258, -1.248, 5.335], [-3.778, -1.247, 5.339], [-6.293, -2.52, 6.177], [-3.774, -2.518, 6.177], [-1.261, 0.001, 6.28], [-6.292, -5.039, 6.282], [-2.516, -2.521, 7.028], [-5.032, -2.52, 7.024], [-2.518, -5.038, 7.208], [-5.035, -5.04, 7.215], [-5.036, -1.354, 8.015], [-2.518, -1.356, 8.017], [-2.517, -3.688, 8.018], [-5.032, -3.685, 8.017], [-1.259, -1.711, 8.824], [-3.777, -1.709, 8.829], [-6.294, -3.329, 8.829], [-3.775, -3.329, 8.827], [-1.264, -1.269, 9.824], [-3.767, -1.266, 9.83], [-6.293, -3.764, 9.834], [-3.775, -3.764, 9.828], [-2.492, -0.071, 12.849], [-2.493, -2.359, 12.859], [-5.015, -1.217, 13.126], [-6.271, -3.74, 14.117], [-3.755, -3.732, 14.118], [-2.499, -1.219, 15.59], [-5.016, -0.029, 15.532], [-5.017, -2.41, 15.533], [-3.756, -3.738, 16.836], [-6.273, -3.738, 16.837], [-2.496, -0.059, 18.157], [-2.497, -2.384, 18.158], [-5.015, -1.222, 18.144], [-6.272, -3.74, 19.458], [-3.754, -3.741, 19.459], [-5.012, -0.06, 20.762], [-5.013, -2.385, 20.762], [-2.495, -1.222, 20.775], [-3.753, -3.742, 22.079], [-6.271, -3.739, 22.08]]}, "structure_relaxed_in_r2scan": {"lattice_angstrom": [[-5.035, 0.0, 0.0], [-2.518, -5.035, 0.0], [1.302, 0.076, 39.8]], "species": ["Si", "Si", "Hf", "Ni", "Ni", "Hf", "Si", "Si", "H", "H", "H", "H", "C", "C", "C", "C", "C", "C", "C", "C", "C", "C", "C", "C", "C", "C", "C", "C", "C", "C", "C", "C", "C", "C", "C", "C", "C", "C", "C", "C", "C", "C", "C", "C", "C", "C", "C", "C", "C", "C", "C", "C", "C", "C", "C", "C", "C", "C", "C", "C", "C", "C", "C", "C", "C", "C", "C", "C", "C", "C", "C", "C", "C", "C", "C", "C", "C", "C", "C", "C", "C", "C", "C", "C", "C", "C", "C", "C", "C", "C", "C", "C", "C", "C", "C", "C", "C", "C", "C", "C", "H", "H", "H", "H", "Si", "Si", "Hf", "Ni", "Ni", "Hf", "Si", "Si", "Ni", "Ni", "Si", "Si", "Hf", "Ni", "Ni", "Si", "Si", "Hf", "Ni", "Ni"], "cartesian_positions_angstrom": [[-3.795, -2.495, -16.412], [-3.803, -0.097, -16.41], [-1.281, -1.298, -16.435], [-2.539, -3.811, -14.979], [-5.058, -3.812, -14.963], [-3.798, -1.297, -14.038], [-1.27, -0.159, -13.731], [-6.327, -2.433, -13.717], [-2.519, -3.794, -10.731], [-5.032, -3.8, -10.728], [-2.509, -1.251, -10.727], [-5.042, -1.244, -10.725], [-5.034, -4.23, -9.721], [-2.516, -4.224, -9.724], [-2.516, -0.816, -9.722], [-5.034, -0.811, -9.72], [-3.775, -3.872, -8.912], [-6.293, -3.872, -8.911], [-3.775, -1.17, -8.91], [-1.258, -1.171, -8.91], [-1.259, -2.522, -8.102], [-3.774, -2.52, -8.103], [-6.293, -5.038, -7.919], [-3.776, -5.039, -7.919], [-2.517, -2.522, -7.174], [-5.034, -2.522, -7.176], [-5.035, -5.039, -7.066], [-7.552, -5.041, -7.066], [-2.516, -1.277, -6.229], [-5.034, -3.765, -6.23], [-5.035, -1.279, -6.228], [-2.517, -3.767, -6.23], [-3.776, -1.276, -5.34], [-6.293, -3.765, -5.34], [-1.258, -1.276, -5.339], [-3.775, -3.764, -5.341], [-6.294, -5.038, -4.456], [-3.777, -5.037, -4.456], [-3.776, -2.521, -4.445], [-1.259, -2.52, -4.444], [-2.518, -5.036, -3.561], [-5.036, -5.036, -3.561], [-5.036, -2.518, -3.561], [-2.518, -2.518, -3.561], [-2.518, -3.777, -2.67], [-5.036, -3.777, -2.67], [-5.036, -1.259, -2.67], [-2.518, -1.259, -2.67], [-3.777, -1.259, -1.78], [-1.259, -1.259, -1.78], [-3.777, -3.777, -1.78], [-6.294, -3.777, -1.78], [-6.294, -5.036, -0.89], [-3.777, -5.036, -0.89], [-3.777, -2.518, -0.89], [-1.259, -2.518, -0.89], [-2.518, -2.518, 0.0], [-5.036, -2.518, 0.0], [-2.518, -5.036, 0.0], [-2.518, 0.0, 0.0], [-2.518, -1.259, 0.89], [-5.036, -1.259, 0.89], [-2.518, -3.777, 0.89], [-5.036, -3.777, 0.89], [-6.294, -3.777, 1.78], [-3.777, -3.777, 1.78], [-3.777, -1.259, 1.78], [-1.259, -1.259, 1.78], [-1.259, -2.518, 2.67], [-3.777, -2.518, 2.67], [-3.777, 0.0, 2.67], [-1.259, 0.0, 2.67], [-5.036, -5.036, 3.561], [-2.518, -5.036, 3.561], [-2.518, -2.518, 3.561], [-5.036, -2.518, 3.561], [-2.518, -3.79, 4.45], [-5.036, -3.791, 4.451], [-2.52, -1.245, 4.452], [-5.036, -1.246, 4.452], [-3.777, -3.791, 5.341], [-6.295, -3.792, 5.342], [-1.26, -1.247, 5.341], [-3.778, -1.245, 5.343], [-6.296, -2.52, 6.179], [-3.781, -2.518, 6.179], [-1.26, -0.001, 6.285], [-6.296, -5.035, 6.288], [-2.521, -2.52, 7.029], [-5.038, -2.52, 7.032], [-2.52, -5.036, 7.214], [-5.036, -5.037, 7.213], [-5.039, -1.351, 8.02], [-2.519, -1.352, 8.019], [-2.519, -3.686, 8.022], [-5.037, -3.688, 8.023], [-1.26, -1.709, 8.83], [-3.779, -1.71, 8.828], [-6.296, -3.329, 8.834], [-3.779, -3.33, 8.832], [-1.265, -1.278, 9.836], [-3.775, -1.279, 9.834], [-6.294, -3.754, 9.843], [-3.78, -3.757, 9.838], [-2.484, -0.081, 12.837], [-2.504, -2.355, 12.85], [-5.013, -1.218, 13.155], [-6.271, -3.74, 14.083], [-3.755, -3.736, 14.097], [-2.496, -1.218, 15.552], [-5.018, -0.021, 15.529], [-5.01, -2.417, 15.528], [-3.755, -3.736, 16.839], [-6.272, -3.736, 16.837], [-2.498, -0.049, 18.152], [-2.494, -2.39, 18.152], [-5.013, -1.22, 18.142], [-6.272, -3.738, 19.463], [-3.755, -3.738, 19.453], [-5.016, -0.05, 20.764], [-5.012, -2.391, 20.764], [-2.496, -1.22, 20.775], [-3.755, -3.739, 22.079], [-6.273, -3.738, 22.077]]}}, {"contact_face": "(001)", "contact_strains_percent": [-4.4, -4.4], "area_angstrom2": 25.4, "formula": "C80H8Hf6Ni8Si10", "electron_barrier_eV": 4.94, "hole_barrier_eV": 0.35, "interface_energy_J_per_m2": 1.96, "k_mesh": [6, 6, 1], "largest_force_eV_per_angstrom": 0.212, "relaxation_settled": true, "thickest_mixed_layer_angstrom": 0.0, "contact_atoms": 24, "contact_atoms_over_3.6_angstrom_from_the_semiconductors": 24, "structure_from_the_learned_potential": {"lattice_angstrom": [[5.035, 0.0, 0.0], [0.0, 5.035, 0.0], [2.197, -1.397, 36.382]], "species": ["Si", "Si", "Hf", "Hf", "Si", "H", "H", "H", "H", "C", "C", "C", "C", "C", "C", "C", "C", "C", "C", "C", "C", "C", "C", "C", "C", "C", "C", "C", "C", "C", "C", "C", "C", "C", "C", "C", "C", "C", "C", "C", "C", "C", "C", "C", "C", "C", "C", "C", "C", "C", "C", "C", "C", "C", "C", "C", "C", "C", "C", "C", "C", "C", "C", "C", "C", "C", "C", "C", "C", "C", "C", "C", "C", "C", "C", "C", "C", "C", "C", "C", "C", "C", "C", "C", "C", "C", "C", "C", "C", "H", "H", "H", "H", "Si", "Hf", "Hf", "Si", "Si", "Ni", "Ni", "Ni", "Ni", "Si", "Si", "Hf", "Hf", "Si", "Si", "Ni", "Ni", "Ni", "Ni"], "cartesian_positions_angstrom": [[3.442, 1.4, -14.868], [0.926, 3.919, -14.618], [0.924, 1.401, -13.81], [3.442, 3.918, -13.81], [3.44, 1.402, -12.561], [1.232, 1.246, -9.834], [3.798, 3.773, -9.83], [1.236, 3.775, -9.831], [3.794, 1.247, -9.824], [0.807, 1.254, -8.827], [0.807, 3.77, -8.827], [4.226, 3.768, -8.824], [4.226, 1.252, -8.821], [1.161, -0.006, -8.016], [3.872, -0.006, -8.016], [3.867, 2.511, -8.012], [1.166, 2.512, -8.013], [2.516, 2.513, -7.196], [2.518, 5.029, -7.194], [5.035, 2.517, -7.03], [5.034, -0.004, -7.026], [2.52, 1.256, -6.275], [2.519, 3.768, -6.273], [0.0, 3.774, -6.173], [5.036, 1.257, -6.176], [3.763, 3.773, -5.338], [3.765, 1.257, -5.339], [1.275, 1.255, -5.336], [1.273, 3.771, -5.334], [1.273, 5.031, -4.45], [3.765, -0.003, -4.451], [3.764, 2.515, -4.447], [1.27, 2.512, -4.446], [2.518, 2.518, -3.561], [2.518, 0.0, -3.561], [0.0, 2.518, -3.561], [0.0, 0.0, -3.561], [2.518, 3.777, -2.67], [2.518, 1.259, -2.67], [0.0, 3.777, -2.67], [0.0, 1.259, -2.67], [3.777, 1.259, -1.78], [3.777, 3.777, -1.78], [1.259, 1.259, -1.78], [1.259, 3.777, -1.78], [3.777, 2.518, -0.89], [3.777, 5.036, -0.89], [1.259, 2.518, -0.89], [1.259, 5.036, -0.89], [0.0, 0.0, 0.0], [0.0, 2.518, 0.0], [2.518, 0.0, 0.0], [2.518, 2.518, 0.0], [0.0, 1.259, 0.89], [0.0, 3.777, 0.89], [2.518, 1.259, 0.89], [2.518, 3.777, 0.89], [1.259, 3.777, 1.78], [1.259, 1.259, 1.78], [3.777, 3.777, 1.78], [3.777, 1.259, 1.78], [1.259, 0.0, 2.67], [1.259, 2.518, 2.67], [3.777, 0.0, 2.67], [3.777, 2.518, 2.67], [2.518, 2.518, 3.561], [2.518, 0.0, 3.561], [5.036, 2.518, 3.561], [5.036, 0.0, 3.561], [0.008, 1.258, 4.451], [0.011, 3.776, 4.445], [2.506, 1.259, 4.449], [2.507, 3.776, 4.445], [3.778, 3.778, 5.285], [3.773, 1.259, 5.292], [1.258, 3.774, 5.382], [1.258, 1.257, 5.392], [3.776, 2.519, 6.136], [3.777, -0.002, 6.136], [1.262, 2.521, 6.314], [1.257, 5.032, 6.313], [4.938, -0.003, 7.126], [2.614, 2.518, 7.127], [4.941, 2.52, 7.121], [2.613, 5.032, 7.122], [4.587, 1.261, 7.932], [2.968, 3.779, 7.94], [4.582, 3.774, 7.934], [2.969, 1.257, 7.932], [5.005, 3.787, 8.941], [2.542, 1.261, 8.937], [2.531, 3.793, 8.941], [5.021, 1.266, 8.934], [0.599, 0.006, 11.616], [3.12, 0.006, 12.863], [0.598, 2.524, 12.864], [3.118, 2.524, 13.666], [0.603, 0.005, 13.92], [1.883, 1.286, 15.21], [4.357, 3.759, 15.21], [4.356, 1.285, 15.212], [1.882, 3.759, 15.212], [0.602, 2.521, 16.569], [3.119, 0.004, 16.569], [0.6, 0.004, 17.714], [3.12, 2.522, 17.718], [0.603, 2.52, 18.866], [3.119, 0.005, 18.866], [1.883, 3.758, 20.223], [4.358, 1.283, 20.224], [4.358, 3.759, 20.223], [1.884, 1.285, 20.227]]}, "structure_relaxed_in_r2scan": {"lattice_angstrom": [[5.035, 0.0, 0.0], [0.0, 5.035, 0.0], [2.212, -1.399, 36.493]], "species": ["Si", "Si", "Hf", "Hf", "Si", "H", "H", "H", "H", "C", "C", "C", "C", "C", "C", "C", "C", "C", "C", "C", "C", "C", "C", "C", "C", "C", "C", "C", "C", "C", "C", "C", "C", "C", "C", "C", "C", "C", "C", "C", "C", "C", "C", "C", "C", "C", "C", "C", "C", "C", "C", "C", "C", "C", "C", "C", "C", "C", "C", "C", "C", "C", "C", "C", "C", "C", "C", "C", "C", "C", "C", "C", "C", "C", "C", "C", "C", "C", "C", "C", "C", "C", "C", "C", "C", "C", "C", "C", "C", "H", "H", "H", "H", "Si", "Hf", "Hf", "Si", "Si", "Ni", "Ni", "Ni", "Ni", "Si", "Si", "Hf", "Hf", "Si", "Si", "Ni", "Ni", "Ni", "Ni"], "cartesian_positions_angstrom": [[3.427, 1.403, -14.942], [0.91, 3.92, -14.676], [0.909, 1.403, -13.869], [3.428, 3.92, -13.872], [3.426, 1.403, -12.622], [1.236, 1.26, -9.844], [3.793, 3.771, -9.84], [1.227, 3.772, -9.838], [3.803, 1.256, -9.832], [0.812, 1.258, -8.836], [0.804, 3.774, -8.83], [4.22, 3.772, -8.834], [4.229, 1.255, -8.826], [1.166, -0.001, -8.023], [3.866, -0.004, -8.02], [3.866, 2.514, -8.02], [1.166, 2.515, -8.021], [2.516, 2.514, -7.217], [2.516, 5.032, -7.217], [5.035, 2.517, -7.027], [5.035, -0.002, -7.028], [2.516, 1.256, -6.29], [2.515, 3.773, -6.289], [-0.001, 3.776, -6.178], [5.037, 1.258, -6.177], [3.763, 3.775, -5.341], [3.763, 1.258, -5.341], [1.273, 1.258, -5.342], [1.269, 3.776, -5.34], [1.272, 5.037, -4.451], [3.762, -0.001, -4.451], [3.763, 2.517, -4.452], [1.274, 2.516, -4.452], [2.518, 2.518, -3.561], [2.518, 0.0, -3.561], [0.0, 2.518, -3.561], [0.0, 0.0, -3.561], [2.518, 3.777, -2.67], [2.518, 1.259, -2.67], [0.0, 3.777, -2.67], [0.0, 1.259, -2.67], [3.777, 1.259, -1.78], [3.777, 3.777, -1.78], [1.259, 1.259, -1.78], [1.259, 3.777, -1.78], [3.777, 2.518, -0.89], [3.777, 5.036, -0.89], [1.259, 2.518, -0.89], [1.259, 5.036, -0.89], [0.0, 0.0, 0.0], [0.0, 2.518, 0.0], [2.518, 0.0, 0.0], [2.518, 2.518, 0.0], [0.0, 1.259, 0.89], [0.0, 3.777, 0.89], [2.518, 1.259, 0.89], [2.518, 3.777, 0.89], [1.259, 3.777, 1.78], [1.259, 1.259, 1.78], [3.777, 3.777, 1.78], [3.777, 1.259, 1.78], [1.259, 0.0, 2.67], [1.259, 2.518, 2.67], [3.777, 0.0, 2.67], [3.777, 2.518, 2.67], [2.518, 2.518, 3.561], [2.518, 0.0, 3.561], [5.036, 2.518, 3.561], [5.036, 0.0, 3.561], [0.008, 1.259, 4.452], [0.008, 3.776, 4.451], [2.51, 1.259, 4.452], [2.51, 3.776, 4.452], [3.777, 3.777, 5.293], [3.776, 1.258, 5.294], [1.259, 3.776, 5.393], [1.259, 1.26, 5.396], [3.777, 2.518, 6.142], [3.776, -0.0, 6.144], [1.261, 2.52, 6.322], [1.258, 5.034, 6.32], [4.947, 0.003, 7.132], [2.608, 2.517, 7.135], [4.948, 2.518, 7.132], [2.605, 5.036, 7.131], [4.588, 1.261, 7.942], [2.968, 3.778, 7.939], [4.586, 3.778, 7.939], [2.968, 1.257, 7.943], [5.017, 3.773, 8.943], [2.536, 1.257, 8.946], [2.544, 3.775, 8.947], [5.015, 1.262, 8.947], [0.607, 0.004, 11.63], [3.123, 0.004, 12.875], [0.605, 2.521, 12.879], [3.123, 2.521, 13.68], [0.606, 0.004, 13.949], [1.885, 1.284, 15.238], [4.36, 3.759, 15.237], [4.36, 1.284, 15.237], [1.885, 3.759, 15.238], [0.604, 2.521, 16.6], [3.122, 0.004, 16.6], [0.604, 0.004, 17.748], [3.122, 2.522, 17.748], [0.604, 2.521, 18.897], [3.122, 0.004, 18.896], [1.884, 3.759, 20.26], [4.359, 1.284, 20.259], [4.359, 3.759, 20.259], [1.884, 1.284, 20.26]]}}, {"contact_face": "(101)", "contact_strains_percent": [3.5, -4.4], "area_angstrom2": 38.0, "formula": "C120H12Hf6Ni16Si16", "electron_barrier_eV": 4.96, "hole_barrier_eV": 0.34, "interface_energy_J_per_m2": 2.42, "k_mesh": [6, 4, 1], "largest_force_eV_per_angstrom": 0.277, "relaxation_settled": true, "thickest_mixed_layer_angstrom": 0.0, "contact_atoms": 38, "contact_atoms_over_3.6_angstrom_from_the_semiconductors": 38, "structure_from_the_learned_potential": {"lattice_angstrom": [[2.518, 5.035, 0.0], [-5.035, 5.035, 0.0], [-1.481, -0.252, 36.189]], "species": ["Hf", "Hf", "Ni", "Ni", "Si", "Si", "Si", "Si", "Ni", "Ni", "H", "H", "H", "H", "H", "H", "C", "C", "C", "C", "C", "C", "C", "C", "C", "C", "C", "C", "C", "C", "C", "C", "C", "C", "C", "C", "C", "C", "C", "C", "C", "C", "C", "C", "C", "C", "C", "C", "C", "C", "C", "C", "C", "C", "C", "C", "C", "C", "C", "C", "C", "C", "C", "C", "C", "C", "C", "C", "C", "C", "C", "C", "C", "C", "C", "C", "C", "C", "C", "C", "C", "C", "C", "C", "C", "C", "C", "C", "C", "C", "C", "C", "C", "C", "C", "C", "C", "C", "C", "C", "C", "C", "C", "C", "C", "C", "C", "C", "C", "C", "C", "C", "C", "C", "C", "C", "C", "C", "C", "C", "C", "C", "C", "C", "C", "C", "C", "C", "C", "C", "C", "C", "C", "C", "C", "C", "H", "H", "H", "H", "H", "H", "Ni", "Ni", "Si", "Si", "Si", "Si", "Ni", "Ni", "Hf", "Hf", "Ni", "Ni", "Si", "Si", "Si", "Si", "Ni", "Ni", "Hf", "Hf", "Ni", "Ni", "Si", "Si", "Si", "Si", "Ni", "Ni"], "cartesian_positions_angstrom": [[1.069, 4.85, -14.179], [-1.448, 7.368, -14.179], [-3.599, 5.219, -13.325], [-1.081, 2.699, -13.325], [-1.445, 4.855, -12.778], [1.073, 2.338, -12.777], [-2.457, 8.88, -11.903], [0.061, 6.358, -11.898], [-2.868, 3.43, -11.819], [-0.35, 0.914, -11.815], [1.243, 2.542, -8.944], [-1.249, 5.006, -8.938], [-3.775, 5.013, -8.941], [-1.257, 2.524, -8.943], [1.248, 5.014, -8.944], [-1.25, 7.582, -8.939], [1.255, 2.972, -7.94], [-1.258, 4.58, -7.932], [-3.776, 4.589, -7.935], [-1.26, 2.962, -7.942], [1.256, 4.587, -7.938], [-1.258, 8.009, -7.934], [0.001, 2.612, -7.129], [-0.002, 4.941, -7.126], [-2.52, 9.976, -7.126], [-2.518, 2.612, -7.125], [-2.52, 7.648, -7.129], [-2.519, 4.935, -7.124], [-2.518, 6.292, -6.32], [-0.004, 1.258, -6.316], [-0.0, 6.294, -6.315], [-2.514, 3.772, -6.136], [0.004, 3.776, -6.137], [-2.514, 8.812, -6.139], [-3.78, 6.297, -5.39], [-1.262, 6.295, -5.389], [1.259, 6.293, -5.386], [-1.255, 3.776, -5.29], [-3.772, 3.776, -5.289], [1.262, 3.775, -5.29], [-1.258, 7.543, -4.447], [-1.258, 2.506, -4.448], [-3.777, 7.543, -4.448], [-1.259, 5.046, -4.45], [1.258, 5.044, -4.447], [-3.776, 5.047, -4.451], [0.0, 0.0, -3.561], [0.0, 2.518, -3.561], [0.0, 5.036, -3.561], [0.0, 7.553, -3.561], [-2.518, 5.036, -3.561], [-2.518, 7.553, -3.561], [0.0, 1.259, -2.67], [0.0, 3.777, -2.67], [0.0, 6.294, -2.67], [-2.518, 3.777, -2.67], [-2.518, 6.294, -2.67], [-2.518, 8.812, -2.67], [-1.259, 8.812, -1.78], [-3.777, 6.294, -1.78], [1.259, 3.777, -1.78], [-1.259, 1.259, -1.78], [-1.259, 3.777, -1.78], [-1.259, 6.294, -1.78], [-3.777, 5.036, -0.89], [-3.777, 7.553, -0.89], [1.259, 5.036, -0.89], [-1.259, 2.518, -0.89], [-1.259, 5.036, -0.89], [-1.259, 7.553, -0.89], [0.0, 7.553, 0.0], [-2.518, 5.036, 0.0], [-2.518, 7.553, 0.0], [0.0, 0.0, 0.0], [0.0, 2.518, 0.0], [0.0, 5.036, 0.0], [-2.518, 3.777, 0.89], [-2.518, 6.294, 0.89], [-2.518, 8.812, 0.89], [0.0, 1.259, 0.89], [0.0, 3.777, 0.89], [0.0, 6.294, 0.89], [-1.259, 1.259, 1.78], [-1.259, 3.777, 1.78], [-1.259, 6.294, 1.78], [-1.259, 8.812, 1.78], [-3.777, 6.294, 1.78], [1.259, 3.777, 1.78], [-1.259, 2.518, 2.67], [-1.259, 5.036, 2.67], [-1.259, 7.553, 2.67], [-3.777, 5.036, 2.67], [-3.777, 7.553, 2.67], [1.259, 5.036, 2.67], [0.0, 0.0, 3.561], [0.0, 2.518, 3.561], [0.0, 5.036, 3.561], [-2.518, 2.518, 3.561], [-2.518, 5.036, 3.561], [-2.518, 7.553, 3.561], [-0.004, 1.272, 4.451], [-2.522, 6.307, 4.446], [-0.006, 3.765, 4.448], [-2.524, 3.763, 4.448], [-2.52, 8.801, 4.45], [-0.002, 6.304, 4.448], [-1.264, 3.764, 5.337], [-1.263, 1.274, 5.341], [-3.778, 6.31, 5.337], [1.253, 3.764, 5.335], [-1.263, 6.307, 5.335], [-1.263, 8.804, 5.338], [-1.259, 5.038, 6.178], [1.258, 5.036, 6.174], [-3.776, 5.04, 6.178], [-1.264, 2.518, 6.28], [1.255, 2.518, 6.276], [-1.263, 7.554, 6.278], [-0.001, 0.001, 7.022], [-2.518, 5.042, 7.03], [0.001, 5.044, 7.023], [-2.521, 2.522, 7.208], [-2.526, 7.552, 7.206], [-0.003, 2.521, 7.205], [-2.521, 8.91, 8.012], [-2.52, 3.877, 8.016], [0.002, 1.164, 8.014], [-0.004, 3.879, 8.011], [-2.52, 6.202, 8.018], [-0.002, 6.203, 8.016], [1.258, 4.23, 8.82], [1.259, 5.843, 8.819], [-1.261, 5.849, 8.827], [-1.261, 4.235, 8.825], [-3.782, 4.23, 8.824], [-3.778, 5.84, 8.827], [1.264, 6.273, 9.822], [1.267, 3.802, 9.824], [-1.253, 6.281, 9.83], [-1.26, 3.81, 9.831], [-3.788, 3.811, 9.833], [-3.785, 6.262, 9.834], [0.408, 5.422, 12.708], [-2.11, 7.937, 12.708], [-2.522, 2.493, 12.799], [-5.04, 5.006, 12.803], [-1.015, 3.996, 13.678], [-3.534, 6.514, 13.677], [-1.378, 6.153, 14.223], [1.14, 3.634, 14.222], [-3.533, 3.996, 15.077], [-1.016, 1.478, 15.077], [-0.648, 4.361, 15.908], [-3.166, 6.879, 15.908], [-0.992, 6.536, 16.408], [1.526, 4.018, 16.408], [-1.977, 3.031, 17.204], [-4.495, 5.549, 17.204], [-2.323, 5.203, 17.682], [0.195, 2.686, 17.682], [-1.971, 8.074, 18.544], [0.546, 5.557, 18.544], [-1.615, 3.393, 19.406], [-4.133, 5.91, 19.406], [-1.963, 5.564, 19.885], [0.555, 3.046, 19.885], [-0.431, 7.095, 20.68], [2.086, 4.578, 20.68], [-3.29, 4.235, 21.179], [-0.772, 1.718, 21.179]]}, "structure_relaxed_in_r2scan": {"lattice_angstrom": [[2.518, 5.035, 0.0], [-5.035, 5.035, 0.0], [-1.478, -0.244, 36.176]], "species": ["Hf", "Hf", "Ni", "Ni", "Si", "Si", "Si", "Si", "Ni", "Ni", "H", "H", "H", "H", "H", "H", "C", "C", "C", "C", "C", "C", "C", "C", "C", "C", "C", "C", "C", "C", "C", "C", "C", "C", "C", "C", "C", "C", "C", "C", "C", "C", "C", "C", "C", "C", "C", "C", "C", "C", "C", "C", "C", "C", "C", "C", "C", "C", "C", "C", "C", "C", "C", "C", "C", "C", "C", "C", "C", "C", "C", "C", "C", "C", "C", "C", "C", "C", "C", "C", "C", "C", "C", "C", "C", "C", "C", "C", "C", "C", "C", "C", "C", "C", "C", "C", "C", "C", "C", "C", "C", "C", "C", "C", "C", "C", "C", "C", "C", "C", "C", "C", "C", "C", "C", "C", "C", "C", "C", "C", "C", "C", "C", "C", "C", "C", "C", "C", "C", "C", "C", "C", "C", "C", "C", "C", "H", "H", "H", "H", "H", "H", "Ni", "Ni", "Si", "Si", "Si", "Si", "Ni", "Ni", "Hf", "Hf", "Ni", "Ni", "Si", "Si", "Si", "Si", "Ni", "Ni", "Hf", "Hf", "Ni", "Ni", "Si", "Si", "Si", "Si", "Ni", "Ni"], "cartesian_positions_angstrom": [[1.073, 4.858, -14.16], [-1.444, 7.376, -14.159], [-3.596, 5.212, -13.306], [-1.08, 2.694, -13.307], [-1.451, 4.843, -12.757], [1.067, 2.327, -12.758], [-2.468, 8.861, -11.895], [0.05, 6.34, -11.891], [-2.88, 3.412, -11.789], [-0.361, 0.896, -11.792], [1.261, 2.544, -8.956], [-1.26, 5.017, -8.953], [-3.777, 5.01, -8.956], [-1.256, 2.544, -8.947], [1.26, 5.012, -8.947], [-1.261, 7.579, -8.954], [1.261, 2.964, -7.946], [-1.262, 4.591, -7.945], [-3.776, 4.586, -7.946], [-1.257, 2.967, -7.937], [1.263, 4.587, -7.939], [-1.259, 7.999, -7.943], [0.003, 2.605, -7.134], [0.001, 4.945, -7.138], [-2.513, 9.98, -7.135], [-2.519, 2.609, -7.134], [-2.517, 7.644, -7.134], [-2.52, 4.947, -7.136], [-2.513, 6.294, -6.325], [-0.001, 1.256, -6.323], [-0.001, 6.293, -6.327], [-2.516, 3.78, -6.143], [0.0, 3.777, -6.143], [-2.517, 8.812, -6.142], [-3.773, 6.291, -5.397], [-1.256, 6.294, -5.392], [1.255, 6.292, -5.394], [-1.258, 3.78, -5.29], [-3.775, 3.78, -5.294], [1.26, 3.776, -5.292], [-1.258, 7.547, -4.451], [-1.259, 2.51, -4.452], [-3.777, 7.541, -4.452], [-1.258, 5.045, -4.447], [1.259, 5.043, -4.449], [-3.776, 5.044, -4.447], [0.0, 0.0, -3.561], [0.0, 2.518, -3.561], [0.0, 5.036, -3.561], [0.0, 7.553, -3.561], [-2.518, 5.036, -3.561], [-2.518, 7.553, -3.561], [0.0, 1.259, -2.67], [0.0, 3.777, -2.67], [0.0, 6.294, -2.67], [-2.518, 3.777, -2.67], [-2.518, 6.294, -2.67], [-2.518, 8.812, -2.67], [-1.259, 8.812, -1.78], [-3.777, 6.294, -1.78], [1.259, 3.777, -1.78], [-1.259, 1.259, -1.78], [-1.259, 3.777, -1.78], [-1.259, 6.294, -1.78], [-3.777, 5.036, -0.89], [-3.777, 7.553, -0.89], [1.259, 5.036, -0.89], [-1.259, 2.518, -0.89], [-1.259, 5.036, -0.89], [-1.259, 7.553, -0.89], [0.0, 7.553, 0.0], [-2.518, 5.036, 0.0], [-2.518, 7.553, 0.0], [0.0, 0.0, 0.0], [0.0, 2.518, 0.0], [0.0, 5.036, 0.0], [-2.518, 3.777, 0.89], [-2.518, 6.294, 0.89], [-2.518, 8.812, 0.89], [0.0, 1.259, 0.89], [0.0, 3.777, 0.89], [0.0, 6.294, 0.89], [-1.259, 1.259, 1.78], [-1.259, 3.777, 1.78], [-1.259, 6.294, 1.78], [-1.259, 8.812, 1.78], [-3.777, 6.294, 1.78], [1.259, 3.777, 1.78], [-1.259, 2.518, 2.67], [-1.259, 5.036, 2.67], [-1.259, 7.553, 2.67], [-3.777, 5.036, 2.67], [-3.777, 7.553, 2.67], [1.259, 5.036, 2.67], [0.0, 0.0, 3.561], [0.0, 2.518, 3.561], [0.0, 5.036, 3.561], [-2.518, 2.518, 3.561], [-2.518, 5.036, 3.561], [-2.518, 7.553, 3.561], [0.0, 1.272, 4.452], [-2.517, 6.308, 4.452], [0.001, 3.763, 4.452], [-2.518, 3.763, 4.452], [-2.519, 8.798, 4.452], [-0.001, 6.309, 4.451], [-1.259, 3.766, 5.341], [-1.26, 1.272, 5.339], [-3.776, 6.307, 5.34], [1.258, 3.763, 5.343], [-1.259, 6.309, 5.342], [-1.26, 8.8, 5.342], [-1.26, 5.036, 6.178], [1.257, 5.036, 6.178], [-3.778, 5.036, 6.179], [-1.259, 2.519, 6.284], [1.258, 2.517, 6.288], [-1.257, 7.555, 6.288], [-0.002, 0.0, 7.029], [-2.519, 5.035, 7.028], [-0.002, 5.034, 7.03], [-2.516, 2.521, 7.216], [-2.516, 7.557, 7.214], [-0.001, 2.521, 7.215], [-2.516, 8.903, 8.025], [-2.521, 3.869, 8.026], [-0.002, 1.171, 8.021], [-0.002, 3.867, 8.027], [-2.52, 6.206, 8.021], [-0.004, 6.206, 8.022], [1.258, 4.223, 8.834], [1.256, 5.844, 8.827], [-1.262, 5.843, 8.83], [-1.261, 4.221, 8.838], [-3.778, 4.222, 8.84], [-3.779, 5.843, 8.829], [1.252, 6.264, 9.838], [1.257, 3.8, 9.844], [-1.263, 6.266, 9.84], [-1.261, 3.798, 9.848], [-3.777, 3.8, 9.851], [-3.777, 6.262, 9.84], [0.419, 5.433, 12.681], [-2.099, 7.949, 12.684], [-2.51, 2.504, 12.782], [-5.028, 5.02, 12.785], [-1.01, 4.002, 13.649], [-3.528, 6.518, 13.651], [-1.381, 6.151, 14.199], [1.136, 3.633, 14.199], [-3.534, 3.987, 15.052], [-1.018, 1.468, 15.051], [-0.66, 4.346, 15.894], [-3.178, 6.864, 15.894], [-1.004, 6.522, 16.389], [1.514, 4.005, 16.389], [-1.984, 3.026, 17.195], [-4.502, 5.544, 17.194], [-2.323, 5.206, 17.674], [0.195, 2.689, 17.674], [-1.97, 8.077, 18.535], [0.548, 5.559, 18.535], [-1.617, 3.394, 19.396], [-4.134, 5.911, 19.395], [-1.956, 5.574, 19.875], [0.562, 3.056, 19.875], [-0.418, 7.114, 20.68], [2.1, 4.595, 20.68], [-3.28, 4.254, 21.175], [-0.762, 1.736, 21.175]]}}], "notes_on_the_results": {"notes": ["at hole barriers under 0.59 eV the Fermi level is inside r²SCAN's own valence band, whose holes may hold the barrier up", "the search could add or remove atoms at the chemical potentials given, as if from a reservoir, and the interface energy includes what that gained; had the two crystals been their only source, with pure elements left over, the same cells would give 2.88 J/m², or less if those elements reacted in turn"]}, "run_times": ["structure search with the learned potential PET-MAD, 4 runs (112 to 170 atoms): 757 to 1,355 s each on 16 vCPUs (AMD EPYC).", "r²SCAN relaxation in our DFT code, 3 runs (112 to 170 atoms): 165 to 235 s each on 16 vCPUs (AMD EPYC).", "r²SCAN single point in our DFT code, 3 runs (112 to 170 atoms): 210 to 683 s each on 16 vCPUs (AMD EPYC, Intel Xeon)."]}